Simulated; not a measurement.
{"material": "amorphous P₀.₉Nb₀.₁O₂.₅ on monolayer MoSe₂", "family": "amorphous insulators on monolayer channels", "design": {"channel": "MoSe2", "host": "P", "guest": "Nb", "share": 0.1, "nitrogen": 0}, "what": "one cell of amorphous P₀.₉Nb₀.₁O₂.₅", "formula": "Nb3O75P27", "method": "Quenched from the melt with the learned potential PET-MAD, which also gave the vibrations, and relaxed with its cell in r²SCAN (our DFT code). The gap with vibrations is from one snapshot, so its difference from the gap at rest is noisy. A gap is at Γ. It passes over one filled level for every 20 anions, and up to as many empty ones that are spread over fewer than ten atoms. The optical permittivity is from r²SCAN in VASP.", "check_against_measurements": {"summary": "This method failed its check, against 20 barriers for holes by photoemission on MoS₂ and WS₂ of one or more layers. A change of insulator was 1.31 eV off (root mean square), where 0.5 was allowed and predicting no change gives 1.28. The values were 1.0 eV off, and the worst, one each of TiO₂ and ZnO, 2.5 eV. Three changes of channel on silica were 0.95 eV off, against 0.57. Six conduction edges by internal photoemission were from 0.4 eV too low to 1.4 eV too high. These figures are from before hydrogen was tethered to the anions in the melt. The channel's gap, which the barrier for electrons subtracts, is unchecked, as are the density, the permittivity and the bonds.", "properties": {}}, "caveats": ["By our own rule, a cell is partly crystallised if its cations' strongest Bragg peak is over half a perfect crystal's. Glassy ones have 0.15 to 0.4 of it, and some lie between.", "The hybrid's gaps of these glasses can miss those of real films by about 2 eV either way. Silica's is 9.9 eV against a measured 8.9 (Afanas'ev and Stesmans, 2000)."], "quench_ps": 13.8, "partly_crystallised": false, "density_g_cm3": 1.968, "optical_permittivity_zz": 2.07, "gap_ev": {"r2scan": 4.714, "hse06": 5.959, "dielectric_dependent_pbe0": 9.169, "dielectric_dependent_pbe0_with_vibrations": 8.694}, "cations": {"Nb": {"anions_around": 6.333, "median_bond_angstrom": 2.008}, "P": {"anions_around": 4.0, "median_bond_angstrom": 1.571}}, "largest_force_left_ev_angstrom": 0.116, "structure_from_learned_potential": {"lattice_angstrom": [[13.128, 0.0, 0.0], [0.0, 13.128, 0.0], [0.0, 0.0, 13.128]], "sites_fractional": [["O", 0.7963, 0.1333, 0.6095], ["O", 0.9895, 0.017, 0.8521], ["O", 0.8679, 0.9303, 0.2897], ["O", 0.2934, 0.8375, 0.2215], ["O", 0.6561, 0.5484, 0.9985], ["O", 0.796, 0.3605, 0.1098], ["O", 0.8062, 0.446, 0.9377], ["O", 0.1248, 0.7601, 0.2693], ["P", 0.839, 0.3402, 0.9968], ["O", 0.2158, 0.3832, 0.6468], ["P", 0.3204, 0.3716, 0.5904], ["O", 0.1548, 0.8109, 0.0903], ["O", 0.5242, 0.6793, 0.938], ["P", 0.9844, 0.3312, 0.6377], ["O", 0.8696, 0.6325, 0.0418], ["O", 0.4459, 0.804, 0.3403], ["P", 0.7728, 0.8677, 0.9999], ["O", 0.057, 0.8261, 0.9323], ["O", 0.5994, 0.3676, 0.1167], ["O", 0.4974, 0.4834, 0.9219], ["P", 0.3925, 0.5729, 0.6745], ["P", 0.534, 0.5805, 0.9852], ["P", 0.3619, 0.7593, 0.285], ["O", 0.8696, 0.3005, 0.6579], ["O", 0.3813, 0.3092, 0.6741], ["O", 0.1353, 0.516, 0.8155], ["P", 0.6905, 0.3215, 0.1562], ["O", 0.0549, 0.2001, 0.0448], ["O", 0.5349, 0.8825, 0.138], ["O", 0.1166, 0.6187, 0.4025], ["Nb", 0.9646, 0.0355, 0.3751], ["O", 0.9796, 0.8254, 0.7544], ["O", 0.1372, 0.9482, 0.2208], ["O", 0.4059, 0.6899, 0.1895], ["O", 0.7298, 0.0214, 0.1911], ["O", 0.7122, 0.2403, 0.4456], ["P", 0.8011, 0.2126, 0.7039], ["O", 0.1384, 0.3796, 0.0541], ["O", 0.557, 0.3402, 0.6006], ["Nb", 0.1369, 0.3757, 0.7696], ["O", 0.987, 0.3465, 0.52], ["O", 0.4935, 0.5581, 0.093], ["O", 0.4964, 0.5257, 0.7341], ["O", 0.7839, 0.6192, 0.869], ["P", 0.1726, 0.7127, 0.3838], ["P", 0.2505, 0.5208, 0.8553], ["Nb", 0.1039, 0.0848, 0.1356], ["O", 0.0835, 0.3004, 0.8846], ["O", 0.0632, 0.9744, 0.4263], ["O", 0.1896, 0.8008, 0.4499], ["P", 0.0492, 0.7691, 0.8209], ["O", 0.6863, 0.7958, 0.0454], ["P", 0.1741, 0.8423, 0.2033], ["P", 0.0712, 0.3081, 0.0043], ["O", 0.0601, 0.2567, 0.6816], ["O", 0.9568, 0.171, 0.4511], ["O", 0.1436, 0.7171, 0.796], ["O", 0.8363, 0.7928, 0.9333], ["O", 0.8737, 0.1238, 0.1118], ["O", 0.7126, 0.3335, 0.2739], ["O", 0.9527, 0.359, 0.0086], ["O", 0.7067, 0.2502, 0.7435], ["P", 0.6167, 0.81, 0.1449], ["P", 0.5385, 0.4525, 0.8127], ["O", 0.693, 0.1994, 0.1414], ["O", 0.706, 0.8401, 0.2286], ["O", 0.8411, 0.8875, 0.1033], ["O", 0.5076, 0.1669, 0.6972], ["O", 0.2426, 0.896, 0.935], ["O", 0.8033, 0.1643, 0.2904], ["P", 0.8632, 0.033, 0.6056], ["O", 0.598, 0.6959, 0.1728], ["O", 0.2689, 0.4024, 0.8394], ["O", 0.794, 0.2531, 0.9471], ["O", 0.7425, 0.9611, 0.9509], ["O", 0.3112, 0.5723, 0.7605], ["O", 0.8732, 0.1543, 0.7828], ["O", 0.2785, 0.5689, 0.9504], ["P", 0.9287, 0.0467, 0.7668], ["O", 0.007, 0.4305, 0.6933], ["O", 0.0665, 0.301, 0.3479], ["P", 0.8764, 0.6766, 0.9406], ["O", 0.0932, 0.9808, 0.03], ["P", 0.7841, 0.1293, 0.1755], ["O", 0.5253, 0.3421, 0.7991], ["O", 0.3186, 0.333, 0.4876], ["O", 0.6584, 0.4855, 0.8194], ["O", 0.521, 0.5569, 0.285], ["O", 0.287, 0.6822, 0.3332], ["P", 0.9834, 0.2805, 0.4162], ["P", 0.5018, 0.6215, 0.1988], ["P", 0.5002, 0.2732, 0.6686], ["P", 0.7919, 0.9188, 0.2076], ["O", 0.836, 0.9795, 0.712], ["P", 0.7272, 0.5251, 0.9077], ["O", 0.4204, 0.6692, 0.631], ["O", 0.9729, 0.0628, 0.6504], ["O", 0.2232, 0.1264, 0.153], ["O", 0.9685, 0.6713, 0.8733], ["O", 0.3669, 0.4859, 0.5975], ["P", 0.1467, 0.8834, 0.9875], ["O", 0.8746, 0.3229, 0.3692], ["P", 0.7709, 0.2656, 0.3565], ["O", 0.0167, 0.0961, 0.2603], ["O", 0.8585, 0.985, 0.5048]]}, "structure_after_r2scan": {"lattice_angstrom": [[11.76, -0.506, 1.118], [-0.506, 13.683, -0.185], [1.118, -0.185, 12.265]], "sites_fractional": [["O", 0.7928, 0.1108, 0.6381], ["O", 0.9511, 0.976, 0.8814], ["O", 0.8638, 0.9325, 0.2781], ["O", 0.2596, 0.8368, 0.2261], ["O", 0.6424, 0.5487, 0.0415], ["O", 0.8158, 0.3365, 0.141], ["O", 0.8239, 0.4627, 0.9977], ["O", 0.0616, 0.7781, 0.2013], ["P", 0.8756, 0.3572, 0.0169], ["O", 0.2836, 0.4186, 0.5836], ["P", 0.412, 0.3925, 0.5523], ["O", 0.2078, 0.845, 0.0405], ["O", 0.4899, 0.6554, 0.9919], ["P", 0.9977, 0.317, 0.6391], ["O", 0.9007, 0.6698, 0.0355], ["O", 0.3371, 0.7955, 0.4004], ["P", 0.7479, 0.8497, 0.9959], ["O", 0.1021, 0.8387, 0.8871], ["O", 0.6015, 0.3459, 0.1371], ["O", 0.4758, 0.466, 0.9704], ["P", 0.4986, 0.5776, 0.6681], ["P", 0.5056, 0.563, 0.0377], ["P", 0.2694, 0.7608, 0.3192], ["O", 0.8889, 0.26, 0.7057], ["O", 0.4087, 0.3175, 0.6496], ["O", 0.1605, 0.5404, 0.7524], ["P", 0.6841, 0.2943, 0.1813], ["O", 0.0831, 0.2237, 0.022], ["O", 0.4877, 0.8597, 0.1795], ["O", 0.9233, 0.6956, 0.3649], ["Nb", 0.0286, 0.0188, 0.3607], ["O", 0.0293, 0.8465, 0.7058], ["O", 0.1233, 0.9593, 0.1939], ["O", 0.3271, 0.6725, 0.2413], ["O", 0.7086, 0.0087, 0.1957], ["O", 0.618, 0.1538, 0.4473], ["P", 0.7899, 0.1787, 0.7499], ["O", 0.2154, 0.3842, 0.0259], ["O", 0.6251, 0.3201, 0.6223], ["Nb", 0.1784, 0.4005, 0.7238], ["O", 0.9746, 0.3278, 0.521], ["O", 0.4476, 0.5404, 0.1595], ["O", 0.5385, 0.5234, 0.7748], ["O", 0.801, 0.6006, 0.8795], ["P", 0.0233, 0.7638, 0.3375], ["P", 0.2697, 0.5656, 0.8092], ["Nb", 0.1184, 0.1046, 0.0969], ["O", 0.1245, 0.3269, 0.8576], ["O", 0.1535, 0.0436, 0.4049], ["O", 0.0323, 0.8676, 0.3824], ["P", 0.094, 0.7867, 0.7656], ["O", 0.6576, 0.7716, 0.0664], ["P", 0.1609, 0.8586, 0.1631], ["P", 0.1213, 0.3289, 0.986], ["O", 0.1096, 0.2732, 0.646], ["O", 0.9679, 0.1549, 0.4482], ["O", 0.1963, 0.7353, 0.7223], ["O", 0.8212, 0.7824, 0.9103], ["O", 0.8857, 0.1056, 0.0918], ["O", 0.6792, 0.2942, 0.3092], ["O", 0.0009, 0.3892, 0.0265], ["O", 0.6824, 0.2156, 0.8006], ["P", 0.5775, 0.7955, 0.1819], ["P", 0.5407, 0.4383, 0.8506], ["O", 0.6875, 0.1801, 0.1454], ["O", 0.6751, 0.8361, 0.2522], ["O", 0.8271, 0.8805, 0.0875], ["O", 0.4845, 0.168, 0.7137], ["O", 0.309, 0.9237, 0.8574], ["O", 0.7968, 0.1495, 0.2913], ["P", 0.8713, 0.0207, 0.6166], ["O", 0.5452, 0.69, 0.2308], ["O", 0.3028, 0.4548, 0.8025], ["O", 0.8485, 0.286, 0.9348], ["O", 0.7013, 0.93, 0.9504], ["O", 0.3765, 0.6118, 0.7176], ["O", 0.8427, 0.1119, 0.8281], ["O", 0.2563, 0.6175, 0.9142], ["P", 0.9071, 0.0144, 0.7921], ["O", 0.0131, 0.4184, 0.6927], ["O", 0.9987, 0.3045, 0.3137], ["P", 0.8926, 0.6892, 0.9223], ["O", 0.1356, 0.9983, 0.9818], ["P", 0.7806, 0.112, 0.173], ["O", 0.5026, 0.338, 0.8208], ["O", 0.4566, 0.3605, 0.4411], ["O", 0.6753, 0.4467, 0.8686], ["O", 0.4228, 0.5693, 0.3683], ["O", 0.1417, 0.7171, 0.3569], ["P", 0.9487, 0.2573, 0.417], ["P", 0.4312, 0.6162, 0.2643], ["P", 0.5198, 0.2678, 0.6812], ["P", 0.7767, 0.9147, 0.2095], ["O", 0.8197, 0.953, 0.7206], ["P", 0.7374, 0.5144, 0.9473], ["O", 0.5867, 0.6532, 0.6285], ["O", 0.9822, 0.0524, 0.672], ["O", 0.2547, 0.1377, 0.112], ["O", 0.9908, 0.6931, 0.8253], ["O", 0.4846, 0.4892, 0.588], ["P", 0.1977, 0.909, 0.9284], ["O", 0.8073, 0.2637, 0.445], ["P", 0.7143, 0.2114, 0.3854], ["O", 0.0317, 0.1073, 0.2427], ["O", 0.8873, 0.98, 0.5042]]}, "run_times": ["r²SCAN and HSE06 on the channel in our DFT code, 2 runs (3 to 12 atoms): 10 to 58 s each on 16 vCPUs (AMD EPYC).", "melt, quench and vibrations of the glass with PET-MAD, 6 runs (105 atoms): 2,076 to 3,043 s each on 4 vCPUs (AMD EPYC).", "r²SCAN relaxation of the glass in our DFT code, 6 runs (105 atoms): 503 to 1,063 s each on 16 vCPUs (AMD EPYC, Intel Xeon).", "levels of the glass in our DFT code, once with HSE06 and twice with dielectric-dependent PBE0, 6 runs (105 atoms): 266 to 417 s each on 16 vCPUs (AMD EPYC, Intel Xeon).", "melt and quench of the film with PET-MAD, 16 runs (145 atoms): 1,840 to 4,997 s each on 4 vCPUs (AMD EPYC).", "relaxation of the sheet on the film with PET-MAD and D3, 16 runs (181 atoms): 551 to 871 s each on 4 vCPUs (AMD EPYC).", "r²SCAN+rVV10 relaxation of the stack in our DFT code, 16 runs (181 atoms): 89 to 230 s each on 16 vCPUs (AMD EPYC, Intel Xeon)."]}